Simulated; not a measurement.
{"formula": "Na2Mg2NiH6", "space_group": "Pnma", "property": "point defect", "of": {"defect": "Ni vacancy"}, "method": {"name": "DD-RSH-CAM supercell at one k-point, with the atoms held where r²SCAN left them after a search in PBEsol, and corrected for its size", "program": "VASP 6.6.1, with our DFT code for the band gap and the permittivities, and pydefect 0.10.1 for the correction"}, "notes": ["Charges from +2 to −2 were calculated, in a supercell of 88 atoms whose images lie 9.9 Å apart. There, at one mean-value k-point, away from Γ, VASP relaxed 16 defect structures with PBEsol, and then, with r²SCAN, the best at each charge that the defect held. A relaxation stops, often at its first step in the second functional, once it is predicted to gain under 4 meV more in the first or 8 meV in the second, and that gain is counted. One that runs out of steps may have up to 50 meV left. The size correction (after Kumagai and Oba) uses a static permittivity of 8.9 to 15.4 by axis.", "Only the nearest neighbours are listed, so longer bonds may be left out.", "The remaining notes are on the crystal's structure and ground state.", "The gap in r²SCAN is typically 20 to 30% too narrow, by our tests."], "caution": "Some of these results are doubtful; see the notes after them.", "structure": {"cell": {"a": 11.311, "b": 8.36, "c": 5.345}, "sites": [["Na", "4c", 0.1063, 0.25, 0.0447], ["Na", "4c", 0.3287, 0.25, 0.5648], ["Mg", "8d", 0.1272, 0.5077, 0.5635], ["Ni", "4c", 0.4998, 0.25, 0.9443], ["H", "4c", 0.132, 0.25, 0.4731], ["H", "4c", 0.4088, 0.25, 0.1653], ["H", "8d", 0.0217, 0.6035, 0.2664], ["H", "8d", 0.2234, 0.4843, 0.8711]], "relaxed_in": "r²SCAN", "starting_structure": "a measured one from the Crystallography Open Database"}, "values": {"host_band_gap_eV": 3.34, "stable_charges": [2, 1, 0, -2], "further_charges_may_be_stable": true, "transition_levels": [{"charges": "+2/+1", "above_valence_band_eV": 0.06, "below_conduction_band_eV": 3.29}, {"charges": "+1/0", "above_valence_band_eV": 0.94, "below_conduction_band_eV": 2.41}, {"charges": "0/-2", "above_valence_band_eV": 3.21, "below_conduction_band_eV": 0.14}]}, "ground_state": {"method": "r²SCAN", "program": "our DFT code", "energy_above_hull_meV_per_atom": 0, "magnetic_order": "none"}, "notes_on_the_results": {"notes": ["VASP then ran DD-RSH-CAM on five of the defect's structures and on the perfect cell, with the atoms held. Those are the states that were stable in r²SCAN or might become so, and the hybrid hasn't tested any other charge. The valence-band top is the perfect cell's highest level, moved by r²SCAN's step from its k-point to the true top, and the gap of 3.3 eV is DD-RSH-CAM's by our DFT code. DD-RSH-CAM's share of exact exchange falls from 100% at short range to 21% at long range, which is the inverse of the crystal's electronic permittivity, and is half way between at 0.4 Å. Where a band edge is made of d levels whose shell isn't full, DD-RSH-CAM's gap can be far too wide: by 1 to 3 eV in the monoxides from MnO to NiO (Liu et al., 2020, J. Phys.: Condens. Matter 32, 015502). In our tests it is 0.7 eV too wide in TiO₂, whose shell is empty, and in LiCoO₂, whose cobalt has no moment, it is 6.5 eV where HSE06 gives 4.2.", "As the Fermi level rises through the gap, the defect's charge goes from +2 to +1, then 0, then −2. (+2/+1) lies 0.06 eV above the valence-band top and 3.29 eV below the conduction-band bottom. (+1/0) lies 0.94 eV above the valence-band top and 2.41 eV below the conduction-band bottom. (0/−2) lies 3.21 eV above the valence-band top and 0.14 eV below the conduction-band bottom. It takes more than one electron at once, but there the charge −1 lies 0.01 eV higher, so near that a negative U isn't shown.", "Counting from the valence-band top, the study from r²SCAN's energies, in HSE06's gap of 2.6 eV, has (+2/0) at 0.05 eV. That puts (+2/0) 2.55 eV below HSE06's conduction-band bottom.", "At a charge of 0, its 4 nearest H (at first 1.57 Å away) move about 0.15 Å outwards. At a charge of +1, with one unpaired electron and 83% of the atoms' spin on three Ni, its 4 nearest H (at first 1.57 Å away) move by up to 0.2 Å outwards and 0.5 Å inwards. At a charge of −2, its 4 nearest H (at first 1.57 Å away) move by up to 0.2 Å outwards and 0.1 Å inwards. At a charge of +2, one H atom nearby moves 1.0 Å, and then has 1 H at 0.77 Å, while one other H atom moves 0.9 Å.", "That near the valence-band top, and at so high a charge, (+2/+1) may not lie in the gap at all, given the error of the correction for the cell's size. That near the conduction-band bottom, and at so high a charge, (0/−2) may not lie in the gap at all, given the error of the correction for the cell's size."], "on_the_method": {"known_error": "This sort of defect wasn't checked systematically, but donors' levels deeper than 0.1 eV were 0.4 eV from measured ones on average, and anion vacancies' 0.2 eV."}}, "run_times": {"this_property": ["Our DFT code, r²SCAN DFPT permittivity and Born charges with their ground state (44 atoms, 36 k-points, further k-points of its own for the field's response): 54 s on 16 vCPUs (AMD EPYC).", "Our DFT code, RPA@r²SCAN dielectric matrix at one q-point with its ground state (44 atoms, 2 k-points, 2,108 empty bands, 100 eV screening cutoff): 2.2 min on 16 vCPUs (AMD EPYC).", "Our DFT code, DD-RSH-CAM single point (44 atoms, 30 k-points): 4.1 min on 32 vCPUs (Intel Xeon).", "Our DFT code, DD-RSH-CAM's screened stand-in single point with band energies (44 atoms, 30 k-points, bands at 3 k-points): 3.5 min on 32 vCPUs (AMD EPYC).", "Our DFT code, r²SCAN single point (44 atoms, 24 k-points): 22 s on 4 vCPUs (AMD EPYC).", "Our DFT code, HSE06 single point with band energies (44 atoms, 30 k-points, bands at 3 k-points): 2.3 min on 32 vCPUs (AMD EPYC).", "Our DFT code, r²SCAN single point with band energies (44 atoms, 54 k-points, bands at 4 k-points): 10 s on 16 vCPUs (AMD EPYC).", "Our DFT code, r²SCAN DFPT Γ-point phonons, permittivity and Born charges with their ground state (44 atoms, 36 k-points, further k-points of its own for the field's response): 2.5 min on 16 vCPUs (AMD EPYC).", "pydefect, finite-size charge corrections, 20 runs: 2 to 3 s each on 4 vCPUs (AMD EPYC), summing to 42 s.", "Its runs, timed or not, include those on the perfect crystal, and the semilocal search for the defect's structures."]}}